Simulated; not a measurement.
{"formula": "CsYIn2Cl6", "space_group": "R3", "property": "effective masses", "method": {"name": "r²SCAN+rVV10 without spin–orbit coupling or phonons, as the bare bands' conductivity masses, averaged over each edge's carriers at 300 K", "program": "The DFT code and BoltzTraP2 26.3.1", "known_error": "We have no test on bands as narrow as its holes', whose masses depend strongly on the functional, and whose real carriers often hop as small polarons, while in our tests the electrons' masses of 12 semiconductors were 8% off HSE06's."}, "notes": ["A carrier's mass is the harmonic mean over directions.", "The distance to the next band is the least at one k-point, among the states within 0.1 eV of the edge.", "Spin–orbit coupling on its heavy atoms can change the masses markedly.", "Coordinates of k are in the reciprocal axes of the conventional cell.", "The remaining notes are on the crystal's structure and ground state.", "The gap of a halide in r²SCAN+rVV10 is typically 25 to 35% too narrow, by our tests."], "caution": "The crystal's structure or ground state is in some doubt; see the notes after the results.", "structure": {"cell": {"a": 8.041, "c": 17.636}, "sites": [["Cs", "3a", 0, 0, 0], ["Y", "3a", 0, 0, 0.4634], ["In", "3a", 0, 0, 0.2389], ["In", "3a", 0, 0, 0.7594], ["Cl", "9b", 0.0532, 0.3039, 0.5379], ["Cl", "9b", 0.0333, 0.7688, 0.3626]], "relaxed_in": "r²SCAN+rVV10", "starting_structure": "a calculated one from the Alexandria database"}, "values": {"electron_mass_mₑ": 0.97, "electron_masses_by_direction_mₑ": {"in the ab plane": 1.2, "along c": 0.72}, "electron_density_of_states_mass_mₑ": 3.2, "effective_density_of_conduction_states_at_300_K_per_cm3": 1.4e+20, "conduction_bottom_at": "near k = (0.56, −0.44, 0.83)", "distance_to_the_next_conduction_band_eV": 0.22, "hole_mass_mₑ": 4.9, "hole_masses_by_direction_mₑ": {"in the ab plane": 3.9, "along c": 9.1}, "hole_density_of_states_mass_mₑ": 7.0, "effective_density_of_valence_states_at_300_K_per_cm3": 4.6e+20, "valence_top_at": "zone-boundary point k = (0, 0, 1.5)", "distance_to_the_next_valence_band_eV": 0.28}, "ground_state": {"method": "r²SCAN+rVV10", "program": "dft", "energy_above_hull_meV_per_atom": 73, "magnetic_order": "none"}, "notes_on_the_results": {"notes": ["The remaining notes are on the crystal's structure and ground state.", "The crystal's relaxation moved far from the starting structure."]}, "run_times": {"this_property": ["r²SCAN+rVV10 single point with band energies, 2 runs (10 atoms, 3×3×3 k-mesh): 10 s (bands at 1 k-point) and 24 s (bands at 30 k-points) on 4 vCPUs (Intel Xeon).", "r²SCAN+rVV10 single point with band energies, 4 runs (10 atoms, 3×3×3 k-mesh): from 14 s to 24 s (both of those: bands at 320 k-points) on 16 vCPUs, summing to 77 s.", "BoltzTraP2, band interpolation and Boltzmann transport (10 atoms, 5 bands, 492 irreducible k-points): 4 s on 4 vCPUs (Intel Xeon).", "Together these used 23 vCPU-minutes."]}}